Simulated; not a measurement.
{"material": "amorphous SiO₂/largely crystalline HfO₂ with an oxide layer of 75% Mg and 25% Ga", "family": "dipole layers between amorphous silica and largely crystalline hafnia", "design": {"dopant": "Ga", "codopant": "Mg", "share": 75}, "added_cations_1e14_per_cm2": {"Ga": 1.81, "Mg": 5.44}, "method": "Learned potentials made this structure. NEP89 quenched the two films, and PET-MAD relaxed them, and then, with every mass set to 25 u, melted the middle of the stack at 5000 K, held it at 3200 K for 4.5 ps, cooled it to 1400 K in 9 ps and then to 100 K, and relaxed it. r²SCAN at 500 eV (PAW, Γ point, dipole correction) then relaxed it for up to 12 steps, towards 0.12 eV/Å. Atoms tagged 0 stayed where the potentials put them, and those tagged 2 moved as one body. The undoped stacks' and crystalline oxides' values were calculated beforehand in the DFT code, with the same PAW files. A threshold shift is the vacuum step of a blank, which is the same stack with a layer of HfO₂, less this stack's.", "check_against_measurements": "This method missed its check: for six elements, differences between mean shifts were 0.32 V off, where 0.25 was allowed and predicting no change gives 0.44. That supports a large change's direction, and not its size. The other quantities are unchecked. No measured shift was compared for Ga.", "limits": "There is no silicon channel, gate metal or fixed charge, and the layer was put at the interface by hand. The potentials have no explicit long-range electrostatics. PET-MAD's energies favour large dipoles more than r²SCAN's do, so it probably exaggerates differences between layers. The slab's free faces can set its gap. The melt's height is fixed by an assumed volume for each oxide, which the added thickness mostly repeats.", "note": "This is one small glass. Its step scatters from glass to glass by 0.6 to 1.2 V, depending on the layer, so only the mean of many is a prediction. A state's shares are as the DFT code divides it among the atoms, and another division would give other shares.", "zero_of_the_shifts": "The blank only adds HfO₂ to HfO₂, which should shift nothing, yet its vacuum step lies 0.26 ± 0.05 V from that of the stack with no layer, for an unknown cause. So the zero of these shifts is unsure by about that much, and those from the blank were mostly more negative than the measured ones. This layer's mean shift is negative from the blank and positive from the stack with no layer, so the calculation doesn't show which way it moves a threshold.", "threshold_shift_of_all_cells_V": {"mean": -0.257, "standard_error": 0.077, "cells": 128, "mean_from_the_stack_with_no_layer": 0.007}, "r2SCAN": {"vacuum_step_hafnia_less_silica_eV": -2.322, "slab_gap_eV": 3.561, "highest_filled_state_shares": {"O": 0.93, "Si": 0.01, "Hf": 0.0, "Mg": 0.02, "Ga": 0.04}, "lowest_empty_state_shares": {"O": 0.4, "Si": 0.0, "Hf": 0.6, "Mg": 0.0, "Ga": 0.0}, "threshold_shift_V": 0.642, "largest_force_left_eV_per_angstrom": 0.108, "dopants": {"Ga": {"effective_coordination_number": 3.34, "oxygen_bond_angstrom": 1.816, "share_of_its_oxygens_on_Si": 0.43, "share_of_its_oxygens_on_Hf": 0.29}, "Mg": {"effective_coordination_number": 3.82, "oxygen_bond_angstrom": 1.988, "share_of_its_oxygens_on_Si": 0.72, "share_of_its_oxygens_on_Hf": 0.33}}, "Si_O_Si_bridges": 41, "oxygens_on_one_Si": 15, "O_O_bonds": 0}, "structure_from_the_learned_potentials": {"cell_angstrom": [10.5, 10.5, 28.0], "elements": "O O Si O O Si O Si Si O O O Si O O O O O O O O O O Si O O O O O Si Si O Si Si O O O O Si O O O O Si Si O Si Si Si O O Si Si O Si O O O Si O O O Si O Si O O Si O O O Si O O Hf O O O Hf O Hf O O O O O O Hf O O Hf O O O O O Hf O Hf O Hf O Hf O Hf Hf O Hf Hf Hf O Hf O O Hf O O Hf O Hf O Hf O O O O O O O O Hf Hf O Hf O O O O Hf O Hf O O O Mg O Mg O O O Mg Ga Mg O Mg Ga O O O O Mg", "tags": "10111001000001111011110001100110010111100010001010000010110100100001101012122121121112211211112112221122221222212121212211221221111211122221121211111111111111111", "positions_angstrom": [[7.274, 8.352, 11.449], [4.267, 9.809, 8.615], [3.189, 1.906, 11.398], [3.771, 3.028, 14.247], [3.384, 0.97, 12.753], [1.011, 0.326, 6.568], [6.202, 9.382, 6.695], [9.671, 0.394, 10.942], [4.406, 6.244, 7.037], [1.91, 1.123, 5.466], [3.037, 5.492, 7.427], [6.726, 3.792, 5.007], [10.164, 8.204, 6.455], [1.143, 6.555, 9.834], [9.964, 10.323, 12.416], [4.404, 2.846, 11.14], [9.83, 3.759, 10.624], [7.624, 4.59, 7.425], [2.068, 8.973, 10.125], [8.994, 3.956, 15.471], [1.798, 2.82, 11.521], [2.94, 0.911, 10.125], [8.337, 10.475, 7.685], [10.288, 6.881, 8.997], [7.386, 8.302, 8.734], [1.553, 3.683, 9.064], [0.266, 1.319, 10.163], [5.408, 3.419, 7.289], [9.9, 5.67, 7.991], [1.816, 7.604, 10.966], [8.645, 9.834, 15.473], [10.489, 1.35, 7.273], [3.357, 1.663, 5.993], [0.755, 2.907, 10.278], [8.288, 2.269, 6.354], [3.378, 5.609, 13.584], [3.268, 7.175, 11.532], [3.948, 8.403, 15.854], [8.162, 8.398, 10.146], [9.252, 4.658, 5.503], [2.946, 2.609, 7.274], [0.332, 9.541, 5.842], [1.825, 1.317, 14.933], [2.288, 4.052, 7.602], [7.985, 3.82, 6.035], [8.599, 2.178, 8.989], [8.256, 2.929, 10.505], [4.647, 9.438, 7.074], [2.759, 10.129, 9.194], [0.233, 6.815, 5.82], [1.908, 10.267, 7.792], [6.268, 4.406, 8.278], [8.918, 1.454, 7.592], [4.84, 5.424, 5.671], [2.941, 4.399, 14.585], [10.433, 8.205, 8.069], [0.616, 7.467, 12.047], [6.778, 3.827, 9.692], [7.622, 9.087, 7.349], [9.1, 6.997, 10.115], [4.16, 0.255, 6.221], [5.475, 5.844, 8.245], [3.301, 1.46, 14.304], [4.175, 7.852, 6.827], [10.364, 5.351, 6.458], [8.543, 8.26, 6.296], [1.026, 4.237, 6.601], [4.259, 6.614, 12.689], [4.312, 0.6, 15.329], [4.233, 2.712, 5.077], [8.364, 1.37, 11.25], [5.255, 3.833, 5.692], [0.467, 6.118, 17.208], [6.755, 0.868, 22.933], [6.806, 2.605, 18.911], [6.758, 4.367, 22.943], [1.504, 0.866, 22.933], [8.015, 1.083, 18.78], [2.799, 9.608, 22.564], [3.35, 6.532, 18.316], [7.154, 6.222, 18.82], [9.525, 2.616, 21.174], [5.519, 0.842, 19.31], [7.578, 3.569, 11.904], [5.279, 2.668, 17.456], [9.196, 7.868, 22.985], [6.803, 6.114, 20.981], [4.379, 4.614, 17.727], [5.651, 4.459, 19.393], [6.8, 9.617, 20.976], [1.561, 5.951, 18.881], [2.603, 1.214, 18.043], [7.309, 9.906, 14.555], [5.869, 9.666, 17.272], [6.804, 2.624, 20.979], [5.828, 7.882, 19.339], [9.528, 4.579, 17.201], [1.552, 6.112, 20.981], [2.802, 2.611, 22.567], [6.756, 7.869, 22.934], [7.238, 9.746, 18.814], [8.444, 6.351, 17.157], [8.051, 9.614, 22.559], [4.272, 9.61, 21.174], [0.138, 0.865, 21.459], [8.052, 2.614, 22.563], [3.545, 9.454, 18.449], [8.052, 6.114, 22.566], [2.8, 6.109, 22.568], [0.137, 7.864, 21.46], [3.945, 7.862, 22.991], [4.477, 0.728, 17.487], [3.95, 4.36, 22.993], [0.414, 0.816, 19.361], [5.386, 7.862, 21.463], [8.369, 7.978, 19.006], [4.274, 6.112, 21.18], [0.17, 2.482, 15.003], [1.503, 7.861, 22.936], [0.14, 4.365, 21.464], [0.239, 2.876, 17.137], [1.642, 9.788, 18.828], [9.196, 0.862, 22.984], [9.523, 9.616, 21.168], [5.759, 6.167, 17.355], [3.944, 0.856, 22.986], [1.554, 2.621, 20.98], [5.281, 7.705, 13.449], [0.218, 4.397, 19.315], [0.61, 7.9, 19.213], [4.635, 7.914, 17.645], [5.391, 4.364, 21.467], [3.506, 4.836, 16.03], [1.297, 2.589, 18.779], [8.02, 4.21, 18.511], [4.276, 2.614, 21.18], [1.55, 9.612, 20.977], [9.199, 4.363, 22.987], [5.385, 0.862, 21.461], [8.51, 9.575, 17.103], [9.738, 7.891, 17.352], [1.507, 4.364, 22.941], [1.109, 9.096, 17.001], [9.524, 6.114, 21.177], [8.626, 0.997, 13.294], [1.974, 8.955, 13.871], [0.16, 8.804, 13.41], [9.682, 2.634, 13.355], [5.504, 5.81, 11.967], [8.399, 6.053, 12.967], [8.489, 4.154, 13.552], [2.235, 8.978, 15.545], [5.379, 9.344, 14.71], [9.603, 8.507, 15.202], [5.779, 4.003, 11.395], [6.887, 6.98, 12.577], [9.418, 0.722, 15.163], [9.211, 9.617, 10.063], [1.368, 4.104, 14.616], [2.695, 4.105, 18.714], [9.862, 5.982, 11.674]]}, "structure_after_r2SCAN": {"cell_angstrom": [10.5, 10.5, 28.0], "elements": "O O Si O O Si O Si Si O O O Si O O O O O O O O O O Si O O O O O Si Si O Si Si O O O O Si O O O O Si Si O Si Si Si O O Si Si O Si O O O Si O O O Si O Si O O Si O O O Si O O Hf O O O Hf O Hf O O O O O O Hf O O Hf O O O O O Hf O Hf O Hf O Hf O Hf Hf O Hf Hf Hf O Hf O O Hf O O Hf O Hf O Hf O O O O O O O O Hf Hf O Hf O O O O Hf O Hf O O O Mg O Mg O O O Mg Ga Mg O Mg Ga O O O O Mg", "tags": "10111001000001111011110001100110010111100010001010000010110100100001101012122121121112211211112112221122221222212121212211221221111211122221121211111111111111111", "positions_angstrom": [[7.316, 8.493, 11.423], [4.267, 9.809, 8.615], [3.236, 2.076, 11.302], [3.881, 3.422, 14.112], [3.562, 1.266, 12.721], [1.011, 0.326, 6.568], [6.202, 9.382, 6.695], [9.696, 0.485, 10.918], [4.406, 6.244, 7.037], [1.91, 1.123, 5.466], [3.037, 5.492, 7.427], [6.726, 3.792, 5.007], [10.164, 8.204, 6.455], [1.14, 6.604, 9.87], [10.032, 10.506, 12.416], [4.391, 3.062, 10.93], [9.819, 3.821, 10.567], [7.624, 4.59, 7.425], [2.038, 9.068, 10.1], [9.127, 4.323, 15.474], [1.812, 2.912, 11.493], [2.986, 0.973, 10.118], [8.337, 10.475, 7.685], [10.288, 6.881, 8.997], [7.386, 8.302, 8.734], [1.562, 3.733, 9.059], [0.297, 1.39, 10.138], [5.408, 3.419, 7.289], [9.9, 5.67, 7.991], [1.844, 7.704, 10.936], [8.796, 10.221, 15.427], [10.489, 1.35, 7.273], [3.357, 1.663, 5.993], [0.747, 2.98, 10.261], [8.288, 2.269, 6.354], [3.423, 6.01, 13.622], [3.337, 7.33, 11.438], [4.149, 8.918, 15.8], [8.2, 8.471, 10.118], [9.252, 4.658, 5.503], [2.946, 2.609, 7.274], [0.332, 9.541, 5.842], [1.978, 1.685, 14.882], [2.288, 4.052, 7.602], [7.985, 3.82, 6.035], [8.599, 2.178, 8.989], [8.257, 3.012, 10.479], [4.647, 9.438, 7.074], [2.774, 10.194, 9.18], [0.233, 6.815, 5.82], [1.908, 10.267, 7.792], [6.268, 4.406, 8.278], [8.918, 1.454, 7.592], [4.84, 5.424, 5.671], [3.051, 4.76, 14.572], [10.433, 8.205, 8.069], [0.7, 7.617, 12.08], [6.827, 3.879, 9.705], [7.622, 9.087, 7.349], [9.12, 7.057, 10.133], [4.16, 0.255, 6.221], [5.475, 5.844, 8.245], [3.446, 1.848, 14.234], [4.175, 7.852, 6.827], [10.364, 5.351, 6.458], [8.543, 8.26, 6.296], [1.026, 4.237, 6.601], [4.327, 6.887, 12.641], [4.495, 1.062, 15.272], [4.233, 2.712, 5.077], [8.402, 1.474, 11.254], [5.255, 3.833, 5.692], [0.703, 6.619, 17.158], [7.039, 1.417, 22.881], [7.065, 3.116, 18.848], [7.042, 4.917, 22.89], [1.788, 1.415, 22.881], [8.256, 1.586, 18.717], [3.083, 10.158, 22.512], [3.579, 7.049, 18.194], [7.395, 6.724, 18.756], [9.809, 3.165, 21.122], [5.762, 1.382, 19.265], [7.586, 3.638, 11.936], [5.541, 3.185, 17.403], [9.48, 8.417, 22.933], [7.087, 6.664, 20.929], [4.619, 5.134, 17.681], [5.916, 4.998, 19.336], [7.084, 10.167, 20.924], [1.806, 6.482, 18.825], [2.861, 1.744, 17.987], [7.455, 10.271, 14.513], [6.092, 10.192, 17.241], [7.088, 3.173, 20.927], [6.071, 8.411, 19.281], [9.761, 5.058, 17.129], [1.836, 6.661, 20.929], [3.086, 3.161, 22.515], [7.04, 8.418, 22.882], [7.469, 10.249, 18.765], [8.68, 6.835, 17.119], [8.335, 10.164, 22.507], [4.556, 10.16, 21.122], [0.422, 1.415, 21.407], [8.336, 3.163, 22.511], [3.78, 9.971, 18.403], [8.336, 6.664, 22.514], [3.084, 6.659, 22.516], [0.421, 8.414, 21.408], [4.229, 8.411, 22.939], [4.727, 1.254, 17.422], [4.234, 4.909, 22.941], [0.684, 1.37, 19.32], [5.67, 8.411, 21.411], [8.618, 8.472, 18.982], [4.558, 6.661, 21.128], [0.297, 2.852, 14.979], [1.788, 8.411, 22.884], [0.425, 4.914, 21.412], [0.494, 3.375, 17.091], [1.889, 10.33, 18.763], [9.48, 1.411, 22.932], [9.807, 10.165, 21.116], [5.993, 6.688, 17.284], [4.228, 1.406, 22.934], [1.838, 3.171, 20.928], [5.35, 8.001, 13.357], [0.481, 4.928, 19.266], [0.87, 8.433, 19.171], [4.876, 8.446, 17.578], [5.675, 4.913, 21.415], [3.683, 5.128, 16.011], [1.57, 3.129, 18.724], [8.289, 4.714, 18.482], [4.561, 3.164, 21.128], [1.834, 10.162, 20.925], [9.484, 4.912, 22.935], [5.67, 1.411, 21.409], [8.684, 10.013, 17.056], [9.971, 8.371, 17.324], [1.791, 4.914, 22.889], [1.321, 9.62, 16.949], [9.808, 6.664, 21.125], [8.773, 1.326, 13.242], [2.136, 9.267, 13.813], [0.32, 9.038, 13.39], [9.815, 2.992, 13.326], [5.554, 5.97, 12.014], [8.433, 6.237, 12.988], [8.47, 4.366, 13.564], [2.421, 9.468, 15.478], [5.499, 9.747, 14.516], [9.774, 8.904, 15.187], [5.798, 4.143, 11.401], [6.936, 7.155, 12.563], [9.561, 1.113, 15.137], [9.25, 9.689, 10.061], [1.48, 4.479, 14.618], [2.965, 4.649, 18.721], [9.933, 6.15, 11.74]]}, "run_times": ["melt and quench of 2 cells with the learned potential PET-MAD, 64 runs (161 atoms): 2,047 to 5,762 s each on 4 vCPUs (AMD EPYC, Intel Xeon).", "r²SCAN relaxation, 128 runs (161 atoms): 95 to 1,109 s each on 16 vCPUs (AMD EPYC, Intel Xeon).", "HSE06 single point, 4 runs (161 atoms): 437 to 727 s each on 16 vCPUs (AMD EPYC, Intel Xeon)."]}